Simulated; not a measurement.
{"formula": "Nb3I7Cl", "space_group": "P3m1", "property": "altermagnetism and spin splitting", "method": {"name": "r²SCAN+rVV10", "program": "dft", "known_error": "Its classing of a given order agreed with a second analysis for all 137 antiferromagnets in our tests, so it is as sure as the calculated order and structure."}, "notes": ["The values leave out spin–orbit coupling.", "The remaining notes are on the crystal's structure and ground state.", "r²SCAN+rVV10 can choose the wrong magnetic order, or give one to a crystal that really has none."], "caution": "The crystal's structure or ground state is in some doubt; see the notes after the results.", "structure": {"cell": {"a": 7.554, "c": 6.912}, "sites": [["Nb", "3d", 0.2043, 0.7957, 0], ["I", "1a", 0, 0, 0.2087], ["I", "3d", 0.5002, 0.4998, 0.2762], ["I", "3d", 0.8306, 0.1694, 0.7719], ["Cl", "1b", "1/3", "2/3", 0.7419]], "relaxed_in": "r²SCAN+rVV10", "starting_structure": "a calculated one from the Alexandria database"}, "values": {"is_altermagnet": false, "largest_spin_moment_within_a_sphere_μB": 0.17}, "ground_state": {"method": "r²SCAN+rVV10", "program": "dft", "energy_above_hull_meV_per_atom": 21, "magnetic_order": "antiferromagnetic"}, "notes_on_the_results": {"notes": ["In the calculated order, spins are parallel out to 6.60 Å, and opposed in all of the Nb–Nb pairs at 6.91 Å and in all at 7.50 Å. The real crystal's pattern can be another.", "It isn't an altermagnet, since a translation takes one spin's atoms to the other's, which makes the two spins' bands the same at every k-point. None of the orders that were searched is one.", "The remaining notes are on the crystal's structure and ground state.", "In r²SCAN+rVV10, a gap as narrow as this crystal's is often half the real one, or less."]}}